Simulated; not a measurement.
{"reaction": "TeH(SiMe3) → TeH + SiMe3", "what": "Loss of SiMe3 from hydrido(trimethylsilyl)tellurium as a radical, in the gas", "ligands": {"SiMe3": "trimethylsilyl"}, "about": "Each species is calculated as one uncharged molecule in vacuum, in its lowest form found, whatever its form in a real solid, liquid or vapour. Molecules are chosen to fill series, and some have never been made.", "series": ["Loss of SiMe3 from MH(SiMe3) as a radical, in the gas", "Loss of X from TeHX as a radical, in the gas", "Loss of SiMe3 from Te(SiMe3)Z as a radical, in the gas"], "method": {"program": "The DFT code, in Gaussian basis sets, with all electrons and scalar relativity (X2C).", "structures": "Shapes, conformers and spins were searched with the learned potential OrbMol-v2. The lowest few of each spin were then relaxed in PBE0-D3(BJ), which also gave the harmonic vibrations. That used x2c-TZVPPall on C and H, and the energies' basis on other atoms.", "energies": "Single points on those structures, each with a search for lower electronic states, in x2c-TZVPPall (quadruple zeta from K on) with added diffuse functions, and with no counterpoise correction. Open shells are unrestricted, and so is a singlet where that lowers it. Each species has the spin that is lowest in ωB97M-V, which is the main method. ωB97M(2) is a double hybrid.", "CCSD(T)": "On restricted Hartree–Fock orbitals, in x2c-TZVPPall, plus MP2's change on going to x2c-QZVPPall with added diffuse functions. Hf to Hg instead have cc-pwCVTZ-PP and cc-pwCVQZ-PP, with core potentials. The valence is correlated, with any shells just under it, and the rest is frozen. It isn't extrapolated to a complete basis.", "thermal_terms": "An ideal gas at 1 bar, of rigid rotors with PBE0-D3(BJ)'s unscaled harmonic vibrations. The entropy of modes under about 100 cm⁻¹ is damped by Grimme's formula. Only one conformer counts, so entropies and free energies of floppy molecules are rough. All the methods share these terms, and the spin–orbit shift.", "charges_and_bond_orders": "Intrinsic charges and spin populations come from the DFT code's own form of intrinsic atomic orbitals, and bond orders are Wiberg–Mayer indices in similar orbitals.", "spin_orbit_coupling": "Its shift is that of self-consistent two-component PBE0, in a triple-zeta basis with spin–orbit core potentials on heavy atoms. A light degenerate radical has its first-order lowering instead, and a free F, Cl or Br atom has its hydride's shift plus that lowering (an atom's from the DFT code's built-in PBE atom)."}, "check_against_measurements": "On 36 measured main-group bond enthalpies (nearly all to H, halogens or alkyls, and none of them to Ga or In), ωB97M-V is off by a mean of 10 kJ/mol (3.1%), and passes the marks that were set beforehand. Its changes between like molecules are 18% off, and 40 of the 40 clear ones have the right sign. The other methods' mean errors are PBE0-D3(BJ) 4.7% on 39, r²SCAN-D4 5.4% on 39, ωB97M(2) 3.3%, CCSD(T) 3.3% on 38. Cases that the two ωB97M functionals were probably fitted to don't count for those.", "check_of_the_search": "Of 139 random reactions that were searched again, with 2.5 times the effort and other random starts, 0 of 263 species and 2 of 32 saddles came out over 4 kJ/mol lower. The largest fall in a barrier was 41 kJ/mol (13%). The reaction enthalpies moved by a mean of 0.1 kJ/mol (0.04%). That leaves out 1 whose repeat hadn't ended.", "doubts": ["TeH has a degenerate ground state, whose spin–orbit lowering (about 22 kJ/mol to first order) is treated only roughly, and may be missed in part or wholly. Every method shares that error."], "products_less_reactants": {"enthalpy_at_298_K_kJ_per_mol": {"ωB97M-V": 284.6, "PBE0-D3(BJ)": 280.0, "r²SCAN-D4": 269.7, "ωB97M(2)": 290.8, "CCSD(T)": 285.5}, "agreement": "The 5 values agree on its sign. They span 21 kJ/mol, or 7% of ωB97M-V's.", "its_parts_kJ_per_mol": {"ωB97M-V electronic energy": 316.7, "spin–orbit shift": -24.9, "PBE0-D3(BJ) zero-point energy": -9.3, "heating to 298 K": 2.1}, "PBE0-D3(BJ)_entropy_at_298_K_J_per_mol_K": 142, "ωB97M-V_Gibbs_energy_at_1_bar_kJ_per_mol": {"298 K": 242, "500 K": 213, "700 K": 185}, "D3(BJ)_dispersion's_part_of_PBE0's_value_kJ_per_mol": 12.1}, "the_broken_bond_in_PBE0-D3(BJ)": {"ligand": "SiMe3", "distances_Å": {"Te–Si": 2.519}, "bond_order": 0.95, "relaxed_force_constant_N_per_m": 152, "ligand's_intrinsic_charge_e": 0.17, "ligand's_Bader_charge_e": 0.53, "electronic_energy_to_part_the_unrelaxed_fragments_kJ_per_mol": 311, "their_relaxation_afterwards_kJ_per_mol": {"the rest": 0, "the ligand": 0}}, "ceilings_on_the_rate": {"method": "A rough ceiling, as no path was searched: the equilibrium constant, times the rate at which the two products would rejoin if every collision of hard spheres 5 Å across did so, and at most kT/h. A barrier to rejoining, a change of spin or the need to line up makes the real rate lower, perhaps by powers of ten. It's the forward rate alone, in the high-pressure limit, so a small molecule at a reactor's pressure can be far slower, and a surface far faster. The rates aren't checked against measurements, and an error of 10 kJ/mol changes one 8-fold at 300 °C. The methods share their entropies, whose error can be tenfold too, and isn't in the spread.", "200 °C": {"log10_of_the_rate_per_s": {"ωB97M-V": -14.2, "PBE0-D3(BJ)": -13.7, "r²SCAN-D4": -12.6, "ωB97M(2)": -14.9, "CCSD(T)": -14.3}, "spread_across_methods_in_powers_of_ten": 2.3, "in_ωB97M-V": {"set_by": "the products' parting", "ΔH_kJ_per_mol": 283, "log10_of_the_prefactor_of_exp(−ΔH/RT)_per_s": 17.0}}, "300 °C": {"log10_of_the_rate_per_s": {"ωB97M-V": -8.8, "PBE0-D3(BJ)": -8.4, "r²SCAN-D4": -7.4, "ωB97M(2)": -9.4, "CCSD(T)": -8.9}, "spread_across_methods_in_powers_of_ten": 1.9, "in_ωB97M-V": {"set_by": "the products' parting", "ΔH_kJ_per_mol": 282, "log10_of_the_prefactor_of_exp(−ΔH/RT)_per_s": 16.9}}, "400 °C": {"log10_of_the_rate_per_s": {"ωB97M-V": -5.0, "PBE0-D3(BJ)": -4.6, "r²SCAN-D4": -3.8, "ωB97M(2)": -5.5, "CCSD(T)": -5.1}, "spread_across_methods_in_powers_of_ten": 1.6, "in_ωB97M-V": {"set_by": "the products' parting", "ΔH_kJ_per_mol": 281, "log10_of_the_prefactor_of_exp(−ΔH/RT)_per_s": 16.8}}}, "species": [{"species": "TeH(SiMe3)", "name": "hydrido(trimethylsilyl)tellurium", "formula": "C3H10SiTe", "spin": "singlet", "starts_relaxed": {"by the learned potential": 24, "by DFT, until clearly higher": 2}, "in_PBE0-D3(BJ)": {"bonds_to_the_centre": [{"ligand": "H", "count": 1, "distances_Å": {"Te–H": 1.659}, "bond_order": 0.99, "relaxed_force_constant_N_per_m": 271, "ligand's_intrinsic_charge_e": -0.02}, {"ligand": "SiMe3", "count": 1, "distances_Å": {"Te–Si": 2.519}, "bond_order": 0.95, "relaxed_force_constant_N_per_m": 152, "ligand's_intrinsic_charge_e": 0.17}], "angles_degrees": {"H–Te–Si": [92]}, "centre's_charge_e": {"intrinsic": -0.15, "Bader": -0.31}, "dipole_moment_D": 2.01, "highest_filled_level_eV": -6.16, "orbital_gap_eV": 5.61, "zero_point_energy_kJ_per_mol": 309.6, "entropy_at_298_K_J_per_mol_K": 408, "strongest_harmonic_infrared_bands_[cm⁻¹,km/mol]": [[330, 24], [628, 25], [861, 328], [1271, 78], [2145, 38]], "atoms_Å": "Te 0.000 0.000 0.000; H -0.401 1.241 1.025; C -1.032 -0.112 -3.348; Si -1.259 1.060 -1.908; C -0.531 2.738 -2.290; C -3.066 1.226 -1.457; H -1.439 -1.100 -3.124; H 0.023 -0.225 -3.604; H -1.553 0.277 -4.227; H -0.611 3.405 -1.430; H -1.062 3.200 -3.128; H 0.524 2.654 -2.555; H -3.623 1.672 -2.286; H -3.192 1.864 -0.581; H -3.502 0.252 -1.231"}}, {"species": "TeH", "name": "tellurium monohydride", "formula": "HTe", "spin": "doublet", "⟨S²⟩_in_ωB97M-V": 0.753, "starts_relaxed": {"by the learned potential": 8, "by DFT, until clearly higher": 1}, "in_PBE0-D3(BJ)": {"bonds_to_the_centre": [{"ligand": "H", "count": 1, "distances_Å": {"Te–H": 1.659}, "bond_order": 1.0, "relaxed_force_constant_N_per_m": 273, "ligand's_intrinsic_charge_e": 0.0}], "centre's_charge_e": {"intrinsic": 0.0, "Bader": 0.21}, "centre's_intrinsic_spin_population": 1.03, "dipole_moment_D": 0.15, "highest_filled_level_eV": -6.45, "orbital_gap_eV": 2.22, "zero_point_energy_kJ_per_mol": 12.9, "entropy_at_298_K_J_per_mol_K": 213, "strongest_harmonic_infrared_bands_[cm⁻¹,km/mol]": [[2153, 36]], "atoms_Å": "Te 0.000 0.000 0.000; H -0.089 0.366 1.616"}}, {"species": "SiMe3", "name": "trimethylsilyl radical", "formula": "C3H9Si", "smiles": "C[Si](C)C", "spin": "doublet", "⟨S²⟩_in_ωB97M-V": 0.751}], "run_times": ["search over shapes, conformers and spins, with the learned potential OrbMol-v2, 3 runs (2 to 15 atoms): 10 to 61 s each on 4 vCPUs (AMD EPYC).", "PBE0-D3(BJ) relaxations and vibrations, in the DFT code (15 atoms): 168 s on 8 vCPUs (AMD EPYC).", "single points in four functionals, with PBE0's charges and bond orders, in the DFT code (15 atoms): 103 s on 8 vCPUs (AMD EPYC).", "PBE0-D3(BJ) relaxations and vibrations, in the DFT code, 2 runs (2 to 13 atoms): 12 to 36 s each on 4 vCPUs (AMD EPYC).", "single points in four functionals, with PBE0's charges and bond orders, in the DFT code, 2 runs (2 to 13 atoms): 10 to 38 s each on 4 vCPUs (AMD EPYC).", "PBE0 single points without and with spin–orbit coupling, in the DFT code, 3 runs (2 to 15 atoms): 4 to 22 s each on 4 vCPUs (AMD EPYC).", "CCSD(T) in a triple-zeta basis, and MP2 in a quadruple-zeta one, in the DFT code, 2 runs (13 to 15 atoms): 49 to 92 s each on 16 vCPUs (AMD EPYC).", "CCSD(T) in a triple-zeta basis, and MP2 in a quadruple-zeta one, in the DFT code (2 atoms): 5 s on 4 vCPUs (AMD EPYC).", "PBE0-D3(BJ) single points of the two unrelaxed fragments, in the DFT code (2 atoms): 8 s on 4 vCPUs (AMD EPYC)."]}